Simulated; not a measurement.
{"formula": "K3TiOF5", "space_group": "Cm", "property": "effective masses", "method": {"name": "r²SCAN without spin–orbit coupling or phonons, as the bare bands' conductivity masses, averaged over each edge's carriers at 300 K", "program": "The DFT code and BoltzTraP2 26.3.1"}, "notes": ["A carrier's mass is the harmonic mean over directions.", "The distance to the next band is the least at one k-point, among the states within 0.1 eV of the edge.", "A density-of-states mass gives the effective density of states at 300 K, and can lie under the conductivity mass where a band isn't parabolic.", "Values are capped at 50 mₑ. A heavier mass is only rough, and the interpolation's noise can make it far too light.", "Coordinates of k are in the reciprocal axes of the conventional cell.", "The remaining notes are on the crystal's structure and ground state.", "In a wide-gap oxide of Ti, V, Nb, Ta, Mo or W, the gap in r²SCAN is typically 0 to 15% below the measured edge of absorption, by our tests."], "caution": "Some of these results are doubtful; see the notes after them.", "values": {"electron_mass_mₑ": 42, "electron_masses_by_direction_mₑ": {"along b": 17, "along c": "over 50", "normal to the bc plane": "over 50"}, "electron_density_of_states_mass_mₑ": 25, "effective_density_of_conduction_states_at_300_K_per_cm3": 3.2e+21, "conduction_bottom_at": "Γ", "distance_to_the_next_conduction_band_eV": 0.75, "hole_mass_mₑ": "over 50", "hole_masses_by_direction_mₑ": {"along b": "over 50", "at 11° from the normal to the bc plane": "over 50", "at 11° from c": "over 50"}, "hole_density_of_states_mass_mₑ": 44, "effective_density_of_valence_states_at_300_K_per_cm3": 7.4e+21, "valence_top_at": "zone-boundary point k = (0, 0, 0.5)", "distance_to_the_next_valence_band_eV": 0.0}, "structure": {"cell": {"a": 10.462, "b": 6.015, "c": 6.291, "beta": 123.41}, "sites": [["K", "2a", 0, 0, 0], ["K", "2a", 0.2411, 0, 0.7342], ["K", "2a", 0.4848, 0, 0.4758], ["Ti", "2a", 0.7565, 0, 0.2616], ["O", "2a", 0.9383, 0, 0.5236], ["F", "2a", 0.5309, 0, 0.9335], ["F", "4b", 0.1765, 0.2759, 0.3803], ["F", "4b", 0.2889, 0.2732, 0.0779]], "relaxed_in": "r²SCAN", "starting_structure": "a calculated one from the Alexandria database"}, "ground_state": {"method": "r²SCAN", "program": "dft", "energy_above_hull_meV_per_atom": 22, "magnetic_order": "none"}, "notes_on_the_results": {"notes": ["Electrons, whose edge lies at Γ: 16.8 mₑ along b, 91 along c and 4700 normal to the bc plane, with a harmonic mean of 42.4. Their density-of-states mass, with all bands and valleys, is 25.2 mₑ. At the edge's own wavevector, the next band lies 0.85 eV higher. Among the states within 0.1 eV of the edge, that vertical distance falls to about 0.75 eV.", "The valence band comes within 0.02 eV of its top at Γ too.", "Holes, whose edge lies at the zone-boundary point k = (0, 0, 0.5): 61 mₑ along b, 68 at 11° from the normal to the bc plane and 97 at 11° from c, with a harmonic mean of 73. Their band comes within 0.02 eV of that edge at Γ, where the gap counts as direct. Their density-of-states mass, with all bands and valleys, is 44.2 mₑ. At the edge's own wavevector, the next band lies 0.05 eV lower. Among the states within 0.1 eV of the edge, that vertical distance falls to zero."], "on_the_method": {"known_error": "We have no test on bands as narrow as its electrons' and holes', whose masses depend strongly on the functional, and whose real carriers often hop as small polarons."}}, "run_times": {"this_property": ["r²SCAN single point with band energies, 2 runs (10 atoms, 60 k-points): 18 s (bands at 1 k-point) and 23 s (bands at 95 k-points) on 4 vCPUs (Intel Xeon).", "r²SCAN single point with band energies, 3 runs (10 atoms, 60 k-points): from 19 s (bands at 264 k-points) to 23 s (bands at 320 k-points) on 16 vCPUs, summing to 62 s.", "BoltzTraP2, band interpolation and Boltzmann transport (10 atoms, 4 bands, 319 irreducible k-points): 4 s on 4 vCPUs (AMD EPYC).", "Together these used 20 vCPU-minutes."]}}